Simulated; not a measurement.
{"formula": "Na2CuH3", "space_group": "Cmce", "property": "point defect", "of": {"defect": "Na vacancy", "site": ["Na", "8f", 0, 0.0472, 0.1527]}, "method": {"name": "r²SCAN supercell at one k-point, searched from several starting structures in PBEsol, corrected for its size, and set against HSE06's band edges", "program": "VASP 6.6.1, with our DFT code for the band edges and the permittivity, and pydefect 0.10.1 for the correction"}, "notes": ["The remaining notes are on the crystal's structure and ground state.", "The gap in r²SCAN is typically 20 to 30% too narrow, by our tests."], "caution": "Some of these results are doubtful; see the notes after them.", "values": {"host_band_gap_eV": 3.65, "stable_charges": [-1], "further_charges_may_be_stable": true, "transition_levels": [], "formation_energy_with_fermi_level_at_valence_band_top_eV": {"-1": 2.38}, "formation_energy_with_fermi_level_in_mid_gap_eV": 0.56, "growth_for_these_energies": {"chemical_potentials_from_elements_at_0_K_eV": {"Na": -0.38}, "in_equilibrium_with": ["elemental Cu", "solid NaH from the Materials Project"]}}, "structure": {"cell": {"a": 5.058, "b": 9.865, "c": 11.423}, "sites": [["Na", "8f", 0, 0.0472, 0.1527], ["Na", "8f", 0, 0.1508, 0.5708], ["Cu", "8f", 0, 0.2462, 0.3298], ["H", "8e", 0.25, 0.303, 0.25], ["H", "8f", 0, 0.0868, 0.366], ["H", "8f", 0, 0.1553, 0.9456]], "relaxed_in": "r²SCAN", "starting_structure": "a guess, made by putting other elements into another crystal's structure, and relaxing or resizing it with learned potentials"}, "ground_state": {"method": "r²SCAN", "program": "our DFT code", "energy_above_hull_meV_per_atom": 0, "magnetic_order": "none"}, "notes_on_the_results": {"notes": ["Charges from +3 to −1 were calculated, in a supercell of 96 atoms whose images lie 10.1 Å apart. There, at one mean-value k-point, away from Γ, VASP relaxed 17 defect structures with PBEsol, and then, with r²SCAN, the best at each charge that the defect held. A relaxation stops, often at its first step in the second functional, once it is predicted to gain under 4 meV more in the first or 8 meV in the second, and that gain is counted. One that runs out of steps may have up to 50 meV left. The size correction (after Kumagai and Oba) uses a static permittivity of 9.9 to 12.4 by axis. Of two sites it is on the one that is lowest at a charge of −1, by 0.18 eV in PBEsol. Its other charges were started only there, and on another site its levels may differ.", "Aligned by the mean electrostatic potential, HSE06's valence-band top lies 0.68 eV below r²SCAN's, and its conduction-band bottom 0.06 eV above r²SCAN's, whose gap is 2.90 eV with the supercell's settings. Unless it is said below, a deep level stays put while those edges move, so its depth changes by that edge's shift.", "At a charge of −1, its 5 nearest H (at first 2.29 to 2.60 Å away) move about 0.15 Å outwards. At a charge of +1, one H atom nearby moves 2.1 Å towards the site, and then has 1 H at 0.77 Å.", "By these energies the crystal can't form from H₂ at 1000 K and 1 bar (−0.71 eV for H), so the growth that needs the least of that gas is taken, whether or not it is the best.", "The following capture's numbers are only for information, and aren't settled, since the energy of one of its two charges isn't. At a charge of 0 the defect can capture an electron from the conduction-band bottom, which frees 3.07 eV. The atoms then move, by 2.3 amu^½ Å in mass-weighted distance, and give 0.58 eV to phonons, so the emission peaks at 2.48 eV. Of that relaxation, 0.24 eV is the correction for the cell's size, mostly for the ions' polarisation beyond it. The motion and its forces are only those within the cell. By the forces that set off that motion, the phonons' mean energy is 77 meV, and so the Huang–Rhys factor is 7.6. That makes the band 0.50 eV wide at half its height in the cold, and 0.53 eV at 300 K. The two states' parabolas cross 2.6 eV up, which is the classical barrier to capture without light. Any error in HSE06's gap passes into these energies. This capture is at the level (0/−1), 0.58 eV above the valence-band top and 3.07 eV below the conduction-band bottom. That isn't among the levels above, since the state at a charge of 0 misses being stable by 0.21 eV where it comes nearest. In that state the hole traps itself. 49% of its orbital is on one Cu, with 20% in all on two more Cu nearby. The first Cu's 4 bonds to H, of 1.63 to 1.66 Å, shorten by 0.01 Å.", "At a charge of +1, but for the move of the valence-band top to HSE06's, holes are bound hardly more deeply than in the perfect crystal, if at all, and may lie on the host. So that charge isn't counted. Whether a charge more positive than −1 is stable isn't known, since that turns on an energy that this method can't give.", "These numbers aren't settled, and are only for information. With the Fermi level at the valence-band top, the formation energy came out at 0.82 eV at a charge of +1 and 1.81 eV at 0. Counted from the valence-band top, the runs put the level (+1/−1) at 0.78 eV.", "With the Fermi level less than 1.26 eV below the conduction-band bottom its energy is below zero, so it would form until it had pushed the Fermi level back.", "Only the nearest neighbours are listed, so longer bonds may be left out. HSE06 often makes so wide a gap too narrow, by a few tenths of an eV or, in the widest, by over 2 eV, so levels may lie further from one edge or both than is given, and one just inside the true gap may be missed. The edges' error also passes into the formation energies of charged states, and of those with a shallow or localised carrier.", "The remaining notes are on the crystal's structure and ground state.", "Learned potentials relaxed some other structures of this formula and put them higher, and DFT didn't calculate them, so one may still be lower."], "on_the_method": {"known_error": "This sort of defect wasn't checked systematically, but donors' levels deeper than 0.1 eV were 0.4 eV from measured ones on average, and anion vacancies' 0.6 eV; formation energies were 0.5 eV off for Schottky and Frenkel pairs, nearly all in halides, and a like calculation of neutral oxygen vacancies was 0.8 eV off."}}, "run_times": {"this_property": ["Our DFT code, r²SCAN single point (24 atoms, 30 k-points): 9 s on 4 vCPUs (Intel Xeon).", "Our DFT code, HSE06 single point with band energies (24 atoms, 30 k-points, bands at 2 k-points): 54 s on 16 vCPUs (AMD EPYC).", "Our DFT code, r²SCAN single point with band energies (24 atoms, 108 k-points, bands at 4 k-points): 18 s on 4 vCPUs (Intel Xeon).", "Our DFT code, r²SCAN DFPT Γ-point phonons, permittivity and Born charges with their ground state (24 atoms, 81 k-points, further k-points of its own for the field's response): 84 s on 16 vCPUs (Intel Xeon).", "pydefect, finite-size charge corrections, 20 runs: 2 to 5 s each on 4 vCPUs, summing to 53 s.", "Its runs, timed or not, include those on the perfect crystal, and any on an element, but not those behind its hull of competing phases."]}}